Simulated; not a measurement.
{"formula": "CuHg(SeO3)2", "space_group": "P2_1/c", "property": "the gap and the moments in HISS, a hybrid with two range separations", "method": {"name": "a middle-range hybrid, starting from the crystal as relaxed in r²SCAN", "program": "dft", "run_in": "HISS", "in_general": "HISS has exact exchange only at middle range (Lucero et al., 2012). Spin–orbit coupling and zero-point motion are left out. Allowing for those, in our tests it usually beat HSE06 in main-group semiconductors above 1.5 eV (tetrahedral ones mostly within 0.3), copper and silver halides, and wide-gap ionic crystals, though there it stays too narrow. Narrower gaps were too wide, and transition-metal oxides' by up to 3 eV. The DFT code gives the levels and the moments, and our own scripts find the band edges among them.", "caveats": ["The authors of HISS fitted its three parameters partly to the band gaps of a small set of solids, and this crystal may have been among them."]}, "notes": ["The DFT code calculated the crystal as relaxed in r²SCAN, with no atom moved and in its magnetic order, in HISS, which has exact exchange only at middle range, on PBE: at most 36%, where two electrons are 0.8 Å apart, and none where they meet or are far apart."], "values": {"band_gap_by_HISS_in_eV": 4.75, "excess_of_the_least_direct_gap_over_the_band_gap_by_HISS_in_eV": 0}, "structure": {"cell": {"a": 7.568, "b": 10.494, "c": 7.494, "beta": 94.72}, "sites": [["Cu", "4e", 0.1837, 0.0845, 0.4796], ["Hg", "4e", 0.2402, 0.0576, 0.0111], ["Se", "4e", 0.0673, 0.7188, 0.7452], ["Se", "4e", 0.4487, 0.6051, 0.1876], ["O", "4e", 0.0376, 0.6215, 0.922], ["O", "4e", 0.0458, 0.6132, 0.5692], ["O", "4e", 0.1356, 0.2087, 0.285], ["O", "4e", 0.2895, 0.0111, 0.7033], ["O", "4e", 0.367, 0.014, 0.3427], ["O", "4e", 0.4916, 0.6358, 0.4102]], "relaxed_in": "r²SCAN", "starting_structure": "a measured one from the Crystallography Open Database"}, "notes_on_the_results": {"notes": ["Band gap (HISS): 4.75 eV, direct. That is in the zone of the magnetic cell, which is twice as large as the crystal's primitive cell and folds its bands. r²SCAN's own gap is 1.72 eV, and direct.", "Moments in HISS: Cu 0.78 (0.68 before) μB, with a net moment of 0.00 μB per formula unit."]}, "run_times": {"this_calculation": ["HISS single point with band energies (80 atoms, 4 k-points, bands at 2 k-points, spin-polarised): 4.4 h on 32 vCPUs (AMD EPYC)."]}}